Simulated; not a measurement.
{"material": "amorphous Ga₂₈Ge₂₈Se₄₄", "nominal_atomic_percent": {"Ga": 28.0, "Ge": 28.0, "Se": 44.0}, "how_its_cells_were_made": "A learned potential (a NEP) cooled 6 melts of about 100 atoms (starting temperature 1200 K) at 0.7 K/ps, under 0.3 GPa, and another, PET-MAD, annealed them. VASP, in r²SCAN+rVV10 without spin, then relaxed each glass's atoms and volume at 0 K. The melts were cooled under a load, which was chosen to bring six trial glasses near their measured densities. So fast a quench leaves more disorder than a real glass has, and the composition may really crystallise or unmix.", "cell": "Number 4 of 6. One cell's values scatter about the glass's.", "atoms_in_the_cell": {"Ga": 28, "Ge": 28, "Se": 44}, "structure": {"method": "A learned potential's quench, last relaxed in r²SCAN+rVV10 by our DFT code.", "cubic_cell_side_angstrom": 13.689, "positions_angstrom": {"Ga": [[11.26, 2.87, 8.19], [9.79, 8.17, 13.2], [1.68, 2.38, 12.35], [8.96, 1.95, 1.24], [11.72, 3.55, 1.19], [4.86, 3.74, 3.55], [2.01, 6.24, 9.26], [0.87, 13.12, 9.96], [4.19, 7.99, 11.37], [10.59, 9.4, 6.44], [0.74, 4.66, 4.1], [9.09, 6.62, 9.08], [4.18, 13.36, 0.79], [1.87, 1.02, 6.58], [11.42, 10.94, 0.06], [12.54, 7.63, 8.87], [7.24, 12.44, 10.07], [0.56, 8.2, 5.79], [2.09, 10.11, 2.91], [8.23, 5.46, 1.86], [6.82, 0.63, 4.73], [6.08, 10.8, 2.36], [1.63, 10.83, 12.25], [12.36, 1.09, 4.61], [9.56, 13.16, 7.07], [12.28, 9.09, 3.05], [9.49, 11.66, 3.76], [5.57, 3.82, 10.42]], "Ge": [[6.82, 11.46, 7.75], [5.48, 6.95, 7.54], [5.86, 8.75, 1.02], [1.2, 2.26, 2.81], [2.89, 4.01, 8.71], [3.46, 2.52, 10.59], [1.76, 11.59, 7.21], [3.98, 11.64, 12.74], [2.57, 1.53, 0.82], [7.98, 3.27, 10.35], [11.17, 2.8, 12.59], [7.59, 11.2, 12.13], [4.23, 7.1, 1.8], [12.35, 13.1, 11.06], [3.17, 0.29, 9.69], [7.48, 12.07, 0.73], [8.57, 0.88, 10.42], [4.73, 7.28, 4.29], [9.98, 6.57, 11.39], [9.34, 4.31, 12.06], [1.38, 4.7, 13.01], [9.32, 3.89, 4.92], [3.65, 5.35, 0.12], [0.9, 6.53, 11.48], [12.6, 10.14, 9.26], [5.6, 9.7, 12.47], [13.12, 1.81, 11.42], [1.95, 8.46, 12.52]], "Se": [[1.04, 0.31, 4.43], [4.68, 1.5, 4.35], [3.87, 11.84, 2.81], [4.41, 3.27, 1.13], [5.23, 4.42, 8.06], [11.79, 3.12, 5.8], [11.96, 8.64, 0.62], [7.15, 11.76, 4.39], [2.72, 9.01, 5.01], [12.93, 10.1, 6.72], [12.55, 1.47, 2.21], [8.8, 1.66, 3.96], [13.68, 5.07, 1.24], [9.36, 10.87, 7.94], [13.59, 11.07, 3.02], [1.79, 3.31, 6.7], [11.1, 12.76, 5.26], [8.2, 7.91, 1.34], [9.89, 12.38, 1.49], [0.43, 6.4, 7.42], [3.4, 5.25, 4.74], [5.22, 5.82, 11.98], [4.71, 12.33, 10.51], [6.5, 0.55, 0.61], [0.09, 13.42, 7.64], [9.87, 10.28, 11.91], [6.79, 5.23, 3.76], [3.73, 13.37, 7.37], [9.05, 4.16, 8.35], [10.43, 4.96, 2.78], [10.01, 9.33, 4.08], [7.62, 4.07, 0.06], [1.41, 10.55, 9.7], [13.46, 12.19, 13.2], [7.28, 0.27, 7.11], [13.33, 3.06, 9.37], [10.56, 0.64, 8.92], [2.07, 8.2, 1.31], [12.26, 5.98, 10.77], [7.06, 7.73, 9.27], [3.65, 8.01, 8.95], [10.6, 7.12, 7.27], [9.75, 0.78, 12.52], [12.95, 7.13, 4.13]]}}, "density": {"method": "The volume that VASP's r²SCAN+rVV10 gave after the learned potential's quench.", "known_error": "It was about 4% under the measured density in 32 chalcogenide glasses and films.", "g_per_cm3": 4.83}, "thermal_conductivity": {"method": "Calculated by the harmonic theory of Allen and Feldman, in r²SCAN+rVV10 without spin, by our plane-wave PAW DFT code. That relaxed the cell's atoms again at its volume, to 0.003 eV/Å, and found its force constants by perturbation theory, at 420 eV and Γ. They were interpolated to 4×4×4 wavevectors, with the long-ranged forces of the Born charges. A mode's diffusivity sums its couplings to the others by the heat flux, and we gave that sum's delta function a Gaussian's standard deviation of 0.49 meV, which is four spacings of the lower half of the modes. The modes have Bose–Einstein statistics, and the structure is frozen at every temperature. Anharmonicity, the long free paths of sound waves, any electrons' heat and a film's interfaces are left out.", "known_error": "It usually reads low, and it failed its check on changes. For about 35 chalcogenide glasses and films at room temperature, it gave a median of about 0.75 of the measured value, and 0.6 to 1.15 for eight in ten. Most bulk selenides read about 0.7, as did Ge₂Sb₂Te₅, the best-measured film, while one laboratory's films and two Te-rich glasses mostly read high. It followed the changes among bulk Ge–Ga–Se glasses, but among like tellurides it did worse than assuming none. Other temperatures are unchecked, and many such glasses soften or crystallise below 600 K.", "at_300_k_w_per_m_k": 0.254, "along_x_y_and_z_at_300_k_w_per_m_k": [0.265, 0.255, 0.243], "by_temperature_w_per_m_k": {"100 K": 0.216, "150 K": 0.237, "200 K": 0.247, "250 K": 0.252, "300 K": 0.254, "400 K": 0.257, "500 K": 0.259, "600 K": 0.259}}, "dielectric_response": {"method": "Perturbation theory in r²SCAN+rVV10 by our DFT code, on one shifted k-point, with the ions' part from the harmonic modes at Γ. One soft mode can dominate that part in a cell.", "known_error": "These weren't checked against measurements, and defect levels in a quenched cell's gap can inflate them. In 99 chalcogenide cells the electronic constant was a median 6% above that of a method in VASP, and the static one 9%. In this cell, the program warned that the k-points may be too few for this response.", "electronic_dielectric_constant": 10.6, "static_dielectric_constant": 15.5, "mean_born_charges_e": {"Ga": 2.29, "Ge": 0.9, "Se": -2.03}}, "run_times": ["r²SCAN+rVV10 relaxation, perturbation theory with a field and Allen–Feldman sums in our DFT code (100 atoms): 3,407 s on 16 vCPUs (AMD EPYC)."]}